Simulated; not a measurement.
{"material": "amorphous SiO₂/largely crystalline HfO₂ with an oxide layer of 50% Ca and 50% Ce, at 10.9×10¹⁴ cations/cm²", "family": "thinner and thicker dipole layers between amorphous silica and largely crystalline hafnia", "design": {"dopant": "Ca", "codopant": "Ce", "share": 50, "cations": 12}, "added_cations_1e14_per_cm2": {"Ca": 5.44, "Ce": 5.44}, "method": "Learned potentials made this structure. NEP89 quenched the two films, and PET-MAD relaxed them, and then, with every mass set to 25 u, melted the middle of the stack at 5000 K, held it at 3200 K for 4.5 ps, cooled it to 1400 K in 9 ps and then to 100 K, and relaxed it. r²SCAN at 500 eV (PAW, Γ point, dipole correction) then relaxed it for up to 12 steps, towards 0.12 eV/Å. Atoms tagged 0 stayed where the potentials put them, and those tagged 2 moved as one body. The undoped stacks' and crystalline oxides' values were calculated beforehand in the DFT code, with the same PAW files. A threshold shift is the vacuum step of a blank, which is the same stack with a layer of HfO₂, less this stack's. The blank's layer has as many cations as this one. What HSE06 adds to the blank is taken from a blank with eight. No cell was tested for whether bonds still join the silica to the hafnia.", "check_against_measurements": "At this dose the method failed its check. With La, Al and Y, mean shifts from the blank were 0.37 V off, where predicting no shift gives 0.29, though the three came out in the measured order. From the stack with no layer, which wasn't the check's zero, they were 0.20 V off. The measured values were interpolated or scaled from other doses, and the other elements and quantities are unchecked at this one. No measured shift was compared for Ca. No measured shift was compared for Ce.", "limits": "There is no silicon channel, gate metal or fixed charge, and the layer was put at the interface by hand. The potentials have no explicit long-range electrostatics. PET-MAD's energies favour large dipoles more than r²SCAN's do, so it probably exaggerates differences between layers. The slab's free faces can set its gap. The melt's height is fixed by an assumed volume for each oxide, which the added thickness mostly repeats.", "note": "This is one small glass. Its step scatters from glass to glass by 0.6 to 1.2 V, depending on the layer, so only the mean of many is a prediction. A state's shares are as the DFT code divides it among the atoms, and another division would give other shares.", "zero_of_the_shifts": "The blank only adds HfO₂ to HfO₂, which should shift nothing, yet its vacuum step lies 0.41 ± 0.05 V from that of the stack with no layer, for an unknown cause. So the zero of these shifts is unsure by about that much, and those from the blank were mostly more negative than the measured ones.", "threshold_shift_of_all_cells_V": {"mean": -0.842, "standard_error": 0.06, "cells": 122, "mean_from_the_stack_with_no_layer": -0.416}, "r2SCAN": {"vacuum_step_hafnia_less_silica_eV": -1.891, "slab_gap_eV": 0.737, "highest_filled_state_shares": {"Si": 0.02, "O": 0.88, "Hf": 0.01, "Ca": 0.02, "Ce": 0.07}, "lowest_empty_state_shares": {"Si": 0.0, "O": 0.04, "Hf": 0.0, "Ca": 0.0, "Ce": 0.96}, "threshold_shift_V": 0.375, "largest_force_left_eV_per_angstrom": 0.612, "dopants": {"Ca": {"effective_coordination_number": 4.85, "oxygen_bond_angstrom": 2.353, "share_of_its_oxygens_on_Si": 0.81, "share_of_its_oxygens_on_Hf": 0.15}, "Ce": {"effective_coordination_number": 5.5, "oxygen_bond_angstrom": 2.267, "share_of_its_oxygens_on_Si": 0.54, "share_of_its_oxygens_on_Hf": 0.49}}, "Si_O_Si_bridges": 36, "oxygens_on_one_Si": 24, "O_O_bonds": 0}, "structure_from_the_learned_potentials": {"cell_angstrom": [10.5, 10.5, 30.0], "elements": "Si Si O O O Si O Si Si O O Si O O Si O O O O O O Si O O Si Si Si Si O O O Si O O O O Si O Si O O O O O Si O O O Si O O Si O Si O O Si O O O Si O Si O O O O O Si O Si O Hf O Hf O O O O O O O O O Hf Hf Hf Hf O O O O O O O Hf Hf Hf O O O O O Hf Hf O O O O Hf O Hf O O O Hf O Hf Hf O Hf O O Hf O O O O Hf Hf Hf O Hf O O O O O Hf O Hf O O O O O Ca O O Ca O O Ca Ce O O O Ca Ce O O O Ca Ca Ce Ce Ce O O Ce O O O O", "tags": "110100111011100001001011010000100110001000000011011111000101111100111011111111111121212121222112112221222221222212122122121212212121112121111222111111111111111111111111111111", "positions_angstrom": [[9.726, 3.075, 15.982], [5.736, 7.545, 9.396], [6.332, 1.3, 5.015], [4.132, 9.586, 12.644], [5.314, 8.679, 8.222], [4.929, 1.329, 5.869], [6.725, 5.268, 14.656], [8.697, 4.61, 10.155], [0.92, 8.969, 11.133], [9.841, 3.925, 6.742], [2.375, 6.561, 15.611], [5.46, 0.226, 15.483], [9.382, 3.311, 10.868], [1.359, 10.039, 5.262], [8.41, 9.022, 7.209], [3.289, 8.158, 5.442], [5.456, 6.79, 6.238], [4.44, 1.331, 14.882], [3.045, 9.826, 7.454], [9.927, 9.384, 6.78], [4.512, 6.4, 9.839], [8.284, 3.799, 7.204], [0.74, 5.664, 12.077], [4.032, 10.42, 19.28], [10.483, 0.13, 5.907], [9.104, 7.723, 14.922], [7.74, 1.018, 5.789], [6.879, 6.454, 6.933], [4.402, 2.863, 5.949], [0.426, 1.409, 6.777], [9.568, 0.93, 9.608], [3.821, 6.833, 6.221], [3.861, 0.31, 5.178], [7.767, 7.824, 15.927], [6.079, 2.738, 12.668], [8.003, 7.577, 6.604], [0.567, 2.962, 7.168], [3.082, 6.84, 7.699], [10.348, 2.271, 10.082], [7.867, 2.301, 6.776], [8.279, 9.181, 8.801], [9.19, 0.723, 5.036], [6.716, 6.516, 8.552], [3.444, 5.372, 5.594], [4.472, 10.071, 8.228], [1.948, 3.514, 6.594], [7.694, 5.162, 11.267], [4.53, 0.065, 9.755], [2.856, 9.693, 5.824], [2.119, 1.108, 16.889], [9.946, 9.09, 15.004], [3.36, 5.771, 8.868], [6.208, 8.046, 10.807], [2.143, 1.106, 11.594], [8.104, 3.951, 8.795], [0.556, 2.949, 8.786], [3.469, 4.04, 6.544], [1.141, 7.626, 10.272], [7.447, 10.14, 6.571], [2.752, 9.173, 14.885], [5.128, 5.69, 14.744], [1.612, 8.595, 12.618], [0.799, 6.04, 10.513], [2.094, 5.336, 9.765], [3.98, 4.497, 8.049], [5.157, 0.792, 7.402], [1.968, 0.613, 13.169], [9.776, 6.34, 15.578], [2.694, 9.666, 13.354], [7.414, 4.981, 6.508], [8.733, 10.1, 10.113], [7.461, 0.069, 10.992], [7.682, 6.524, 20.786], [4.718, 6.419, 13.337], [7.674, 1.232, 20.851], [0.588, 5.127, 19.174], [2.557, 4.324, 17.55], [2.272, 8.672, 17.61], [5.077, 6.657, 16.064], [0.743, 10.352, 19.262], [5.961, 2.653, 21.259], [9.429, 0.098, 21.051], [2.414, 9.583, 24.976], [7.702, 10.386, 19.21], [2.412, 2.899, 23.451], [2.302, 3.763, 19.46], [5.911, 8.148, 23.457], [9.438, 9.148, 19.55], [4.162, 6.744, 22.971], [7.73, 2.583, 19.316], [9.413, 9.579, 24.981], [7.662, 9.266, 23.164], [2.411, 1.522, 24.923], [9.335, 7.832, 21.295], [9.399, 4.051, 17.321], [4.164, 0.233, 24.548], [2.383, 9.136, 19.657], [9.42, 3.851, 19.556], [2.412, 6.773, 24.926], [0.662, 9.266, 23.161], [0.665, 6.745, 22.97], [7.727, 7.764, 19.193], [0.662, 4.016, 23.158], [5.912, 2.899, 23.451], [7.663, 0.232, 24.549], [2.41, 4.331, 24.978], [7.66, 6.746, 22.97], [2.58, 5.366, 20.686], [4.161, 1.495, 22.967], [7.663, 5.482, 24.55], [0.665, 1.494, 22.965], [9.412, 2.898, 23.451], [5.041, 9.562, 16.573], [5.914, 4.327, 24.98], [5.894, 0.153, 21.018], [4.162, 5.483, 24.552], [7.664, 1.494, 22.966], [3.603, 8.093, 16.325], [0.663, 5.482, 24.549], [9.413, 6.769, 24.924], [0.676, 1.209, 20.863], [4.163, 4.017, 23.163], [4.108, 7.742, 19.236], [9.412, 8.148, 23.455], [2.429, 7.865, 21.326], [4.165, 9.269, 23.16], [9.412, 1.518, 24.92], [9.412, 5.311, 21.046], [2.413, 8.149, 23.454], [4.155, 1.317, 20.834], [0.663, 0.233, 24.547], [5.946, 7.823, 21.289], [4.192, 6.623, 20.892], [9.409, 2.632, 21.291], [5.912, 9.577, 24.985], [0.633, 2.59, 19.35], [9.413, 4.329, 24.978], [2.41, 2.632, 21.284], [6.08, 3.752, 19.319], [6.524, 1.248, 16.259], [0.645, 6.442, 20.847], [5.913, 1.517, 24.918], [7.663, 4.017, 23.161], [5.91, 6.768, 24.926], [7.788, 5.157, 19.171], [3.575, 1.807, 11.495], [5.583, 4.871, 11.626], [2.416, 0.116, 21.15], [6.201, 4.247, 17.321], [9.134, 5.118, 13.224], [9.836, 9.312, 11.059], [8.6, 7.314, 13.451], [2.843, 2.805, 15.718], [0.779, 10.273, 16.683], [6.389, 10.104, 14.283], [0.622, 7.811, 19.46], [8.6, 3.386, 14.838], [2.335, 6.523, 13.367], [7.491, 5.854, 16.894], [9.595, 9.282, 17.578], [1.82, 10.252, 10.692], [9.751, 1.496, 16.303], [8.177, 10.229, 16.107], [6.526, 8.173, 12.983], [6.314, 2.896, 14.729], [5.423, 0.633, 11.602], [5.883, 9.259, 19.289], [0.962, 2.106, 11.229], [5.701, 5.352, 20.511], [0.958, 5.563, 16.869], [0.671, 3.731, 15.511], [4.373, 4.258, 14.806], [9.897, 5.661, 9.782], [4.193, 2.845, 19.339]]}, "structure_after_r2SCAN": {"cell_angstrom": [10.5, 10.5, 30.0], "elements": "Si Si O O O Si O Si Si O O Si O O Si O O O O O O Si O O Si Si Si Si O O O Si O O O O Si O Si O O O O O Si O O O Si O O Si O Si O O Si O O O Si O Si O O O O O Si O Si O Hf O Hf O O O O O O O O O Hf Hf Hf Hf O O O O O O O Hf Hf Hf O O O O O Hf Hf O O O O Hf O Hf O O O Hf O Hf Hf O Hf O O Hf O O O O Hf Hf Hf O Hf O O O O O Hf O Hf O O O O O Ca O O Ca O O Ca Ce O O O Ca Ce O O O Ca Ca Ce Ce Ce O O Ce O O O O", "tags": "110100111011100001001011010000100110001000000011011111000101111100111011111111111121212121222112112221222221222212122122121212212121112121111222111111111111111111111111111111", "positions_angstrom": [[10.014, 2.229, 15.542], [5.682, 7.522, 9.362], [6.332, 1.3, 5.015], [3.856, 8.847, 12.306], [5.314, 8.679, 8.222], [4.929, 1.329, 5.869], [6.923, 4.557, 14.455], [8.536, 4.525, 10.231], [0.836, 8.896, 11.046], [9.841, 3.925, 6.742], [2.599, 5.844, 15.022], [5.744, -0.774, 14.905], [9.387, 3.25, 10.902], [1.359, 10.039, 5.262], [8.41, 9.022, 7.209], [3.289, 8.158, 5.442], [5.456, 6.79, 6.238], [4.737, 0.364, 14.333], [3.045, 9.826, 7.454], [9.927, 9.384, 6.78], [4.429, 6.473, 9.836], [8.284, 3.799, 7.204], [1.049, 5.405, 11.956], [4.328, 9.462, 18.8], [10.483, 0.13, 5.907], [9.43, 6.865, 14.58], [7.74, 1.018, 5.789], [6.879, 6.454, 6.933], [4.402, 2.863, 5.949], [0.426, 1.409, 6.777], [9.649, 0.92, 9.579], [3.821, 6.833, 6.221], [3.861, 0.31, 5.178], [8.02, 7.001, 15.498], [6.414, 1.856, 12.676], [8.003, 7.577, 6.604], [0.567, 2.962, 7.168], [3.082, 6.84, 7.699], [10.418, 2.243, 10.093], [7.867, 2.301, 6.776], [8.279, 9.181, 8.801], [9.19, 0.723, 5.036], [6.716, 6.516, 8.552], [3.444, 5.372, 5.594], [4.472, 10.071, 8.228], [1.948, 3.514, 6.594], [7.303, 4.846, 11.2], [4.484, -0.035, 9.782], [2.856, 9.693, 5.824], [2.411, 0.467, 16.476], [10.242, 8.229, 14.668], [3.342, 5.771, 8.847], [6.199, 8.147, 10.737], [2.262, 1.007, 11.553], [8.104, 3.951, 8.795], [0.556, 2.949, 8.786], [3.469, 4.04, 6.544], [1.067, 7.541, 10.197], [7.447, 10.14, 6.571], [2.8, 8.613, 14.657], [5.302, 4.905, 14.499], [1.325, 8.469, 12.551], [0.77, 5.945, 10.466], [1.994, 5.289, 9.571], [3.98, 4.497, 8.049], [5.157, 0.792, 7.402], [2.128, 0.381, 13.146], [9.986, 5.493, 15.373], [2.604, 9.298, 13.205], [7.414, 4.981, 6.508], [8.757, 10.125, 10.046], [7.484, 0.129, 10.851], [8.001, 5.534, 20.298], [4.929, 5.694, 13.126], [7.991, 0.238, 20.368], [0.932, 4.155, 18.683], [2.869, 3.453, 17.006], [2.536, 7.774, 17.212], [5.219, 5.754, 15.898], [1.076, 9.379, 18.848], [6.287, 1.663, 20.763], [9.748, -0.881, 20.59], [2.735, 8.569, 24.486], [7.996, 9.385, 18.774], [2.733, 1.885, 22.961], [2.628, 2.767, 18.905], [6.232, 7.134, 22.966], [9.76, 8.178, 19.102], [4.483, 5.73, 22.48], [8.065, 1.586, 18.824], [9.734, 8.565, 24.491], [7.982, 8.252, 22.674], [2.732, 0.508, 24.433], [9.619, 6.837, 20.803], [9.789, 3.124, 16.919], [4.485, -0.781, 24.058], [2.718, 8.163, 19.246], [9.755, 2.874, 19.072], [2.733, 5.759, 24.436], [0.983, 8.252, 22.671], [0.986, 5.731, 22.48], [8.014, 6.729, 18.65], [0.983, 3.002, 22.668], [6.233, 1.885, 22.961], [7.984, -0.782, 24.059], [2.731, 3.317, 24.487], [7.981, 5.732, 22.48], [2.933, 4.364, 20.139], [4.482, 0.481, 22.477], [7.984, 4.468, 24.06], [0.986, 0.48, 22.475], [9.733, 1.884, 22.96], [5.302, 8.626, 16.034], [6.234, 3.313, 24.49], [6.194, -0.835, 20.536], [4.483, 4.469, 24.062], [7.984, 0.48, 22.476], [3.794, 7.283, 15.872], [0.984, 4.468, 24.058], [9.734, 5.755, 24.434], [0.998, 0.25, 20.392], [4.484, 3.003, 22.673], [4.417, 6.795, 18.791], [9.733, 7.134, 22.965], [2.748, 6.842, 20.858], [4.486, 8.255, 22.669], [9.733, 0.504, 24.429], [9.747, 4.33, 20.552], [2.734, 7.135, 22.964], [4.465, 0.341, 20.339], [0.984, -0.781, 24.057], [6.275, 6.832, 20.794], [4.518, 5.62, 20.412], [9.737, 1.643, 20.804], [6.233, 8.563, 24.495], [0.948, 1.608, 18.849], [9.734, 3.315, 24.488], [2.72, 1.654, 20.77], [6.409, 2.75, 18.847], [6.82, 0.186, 15.736], [0.994, 5.442, 20.35], [6.234, 0.503, 24.428], [7.984, 3.003, 22.671], [6.23, 5.754, 24.436], [8.095, 4.159, 18.701], [3.698, 1.705, 11.583], [5.33, 3.497, 11.696], [2.747, -0.87, 20.719], [6.532, 3.223, 16.84], [9.849, 4.219, 13.071], [9.769, 9.269, 11.007], [9.05, 6.347, 13.118], [3.034, 1.875, 14.915], [1.111, 9.522, 16.394], [6.507, 9.034, 13.631], [0.94, 6.836, 18.998], [8.818, 2.646, 14.522], [2.778, 6.508, 12.774], [7.771, 5.063, 16.521], [9.878, 8.439, 17.18], [1.787, 10.178, 10.669], [10.046, 0.644, 15.784], [8.54, 9.348, 15.665], [6.956, 6.829, 12.47], [6.606, 2.141, 14.692], [5.535, -0.231, 11.693], [6.182, 8.269, 18.825], [1.038, 2.043, 11.263], [6.018, 4.365, 20.01], [1.319, 4.693, 16.385], [0.881, 2.937, 14.922], [4.64, 3.426, 14.375], [9.729, 5.641, 10.016], [4.519, 1.874, 18.839]]}, "run_times": ["melt and quench of 2 cells with the learned potential PET-MAD, 64 runs (174 atoms): 2,897 to 6,172 s each on 4 vCPUs (AMD EPYC, Intel Xeon).", "r²SCAN relaxation, 128 runs (174 atoms): 492 to 6,508 s each on 16 vCPUs (AMD EPYC, Intel Xeon).", "HSE06 single point, 3 runs (174 atoms): 1,021 to 1,399 s each on 16 vCPUs (Intel Xeon)."]}